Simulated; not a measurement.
{"material": "Fm-3m LaMg₃(110) on Pm-3m PrB₆(111)", "family": "joints between two conductors", "design": {"substrate": "PrB6", "film": "LaMg3", "fit": 1}, "method": "One abrupt interface between two stoichiometric slabs in vacuum, at 0 K, with the film strained to the substrate. Indices are on the axes of each space group's standard setting. Each crystal was relaxed beforehand in r²SCAN+rVV10 in VASP. The learned potential PET-MAD ranked its faces and endings, and with D3 chose the arrangement, and but for magnetic metals and some other magnets set the film's thinning and inner displacements and each slab's far face, which DFT holds as they are. r²SCAN+rVV10 in our DFT code (PAW, 480 eV, dipole correction) relaxed up to 6 Å on each side of the interface, and the same atoms of each slab alone, for up to three pairs of endings. The values are those of the pair with the highest work of separation less the cost of its two cuts, which is the potential's less what the bare slabs gain in DFT.", "check_against_measurements": {"summary": "The works were compared with published values for 30 pairs. The 6 pairs of solid elements, whose values rest on estimated surface energies, were 0.27 J/m² off (root mean square), but the 24 of a metal on a carbide, nitride or boride, mostly measured as liquid drops and then raised by 28% (the median by which the solid metals' calculated surface energies exceed their liquids' measured surface tensions), were 1.3 J/m² too high on average, and their differences hardly beat predicting none (1.15 against 1.26 J/m²). The work functions of 41 faces, nearly all of elements, were 0.31 eV off, and 0.11 eV too low on average. Works between other compounds, and the distance, are unchecked. About a fifth of the library was added after this comparison: most of its magnets, ordered alloys and semimetals, every crystal of over 24 atoms, and those with Pr, Nd or a noble gas.", "properties": {"work of separation": {"bar": "missed, with an error in a change of 1.18 J/m², against a bar of 0.45 and 1.44 for predicting no change", "least_change_taken_as_resolved": "1.45 J/m²"}, "contact potential": {"bar": "missed, with an error in a change of 0.41 eV, against a bar of 0.30 and 0.82 for predicting no change", "least_change_taken_as_resolved": "0.45 eV"}}}, "warnings": ["The 4f electrons of Pr are held in the core, as for a trivalent atom, by pslibrary's PAW files with an added f projector that was set by agreement with VASP.", "Nothing tests how far the two crystals would react in time, or whether this interface could be grown. Other faces, endings or oxygen contents can give very different values."], "substrate": {"formula": "PrB6", "space_group": "Pm-3m", "lattice_lengths_A": [4.135, 4.135, 4.135], "face": "(111)", "cells_in_the_ending": 1, "outer_planes_before_relaxing": "B₃, Pr at 0.5 Å, B₃ at 1.0 Å, B₃ at 2.4 Å", "on_the_relaxed_bare_face": "each element's outermost atom lies at a depth of 0.0 Å for B and 0.5 Å for Pr", "bare_work_function_eV": 4.09}, "film": {"formula": "LaMg3", "space_group": "Fm-3m", "lattice_lengths_A": [7.47, 7.47, 7.47], "face": "(110)", "cells_in_the_ending": 1, "outer_planes_before_relaxing": "LaMg₃, LaMg₃ at 2.6 Å", "on_the_relaxed_bare_face": "each element's outermost atom lies at a depth of 0.0 Å for Mg and 0.2 Å for La", "note": "The lattice lengths are the unstrained crystal's, and the bare levels the strained film's.", "bare_work_function_eV": 3.73}, "fit": "4 cells of LaMg₃(110) on 5 of PrB₆(111), with [1-10] along [1-21], in 148.1 Å² and 255 atoms; the film is strained by −2.1% and −4.1% in the plane and +1.6% along its normal", "values": {"work_of_separation_J_per_m2": 1.72, "shortest_distance_across_A": 2.39, "contact_potential_eV": -0.36}, "standard_errors": {}, "definitions": {"work_of_separation_J_per_m2": "The energy to part the interface into two relaxed slabs, with the film still strained.", "shortest_distance_across_A": "The shortest distance between an atom of the substrate and one of the film.", "contact_potential_eV": "The film's work function less the substrate's, on the bare faces that join."}, "search": ["the learned potential PET-MAD, with D3's dispersion, relaxed 32 placings, and has a work of separation of 1.76 J/m² for this one", "PrB₆ ends, before relaxing and in one cell of its face, in B₃, Pr at 0.5 Å, B₃ at 1.0 Å, B₃ at 2.4 Å", "LaMg₃ ends, before relaxing and in one cell of its face, in LaMg₃, LaMg₃ at 2.6 Å", "the potential has no spin, and was given La in place of Pr"], "other_endings": [], "bonding": "shortest distance across 2.39 Å (Mg–B, the film's atom first); contacts within 1.17 times their covalent radii and 0.7 Å of both atoms' shortest: Mg–B 10.8 per nm² at 2.39–2.60 Å, La–B 12.2 per nm² at 2.65–3.19 Å, Mg–Pr 2.7 per nm² at 3.21–3.26 Å", "structure": {"cell_A": [[0.0, 10.129, 0.0], [-14.62, -5.064, 0.0], [0.0, 0.0, 38.4]], "symbols": "B B B Pr B B B B B B Pr B B B B B B Pr B B B B B B Pr B B B B B B Pr B B B B B B Pr B B B B B B Pr B B B B B B Pr B B B B B B Pr B B B B B B Pr B B B B B B Pr B B B B B B Pr B B B B B B Pr B B B B B B Pr B B B B B B Pr B B B B B B Pr B B B B B B Pr B B B B B B Pr B B B B B B Pr B B B B B B Pr B B B B B B Pr B B B B B B Pr B B B B B B Pr B B B B B B Pr B B B B B B Pr B B B La Mg Mg Mg La Mg Mg Mg La Mg Mg Mg La Mg Mg Mg La Mg Mg Mg La Mg Mg Mg La Mg Mg Mg La Mg Mg Mg La Mg Mg Mg La Mg Mg Mg La Mg Mg Mg La Mg Mg Mg La Mg Mg Mg La Mg Mg Mg La Mg Mg Mg La Mg Mg Mg La Mg Mg Mg La Mg Mg Mg La Mg Mg Mg La Mg Mg Mg", "substrate_atoms": 175, "positions_from_the_learned_potential_A": [[-6.65, 0.46, 7.49], [-8.77, 4.14, 7.49], [-10.89, 0.46, 7.49], [-11.7, 3.38, 7.9], [-7.91, 1.19, 8.23], [-8.77, 2.68, 8.22], [-9.63, 1.19, 8.23], [-9.64, 2.19, 9.7], [-8.77, 0.69, 9.71], [-7.91, 2.19, 9.71], [-11.69, -0.0, 10.26], [-10.82, 2.87, 10.68], [-11.7, 4.39, 10.68], [-12.58, 2.87, 10.68], [-12.57, 3.88, 12.12], [-11.7, 2.37, 12.12], [-10.82, 3.88, 12.12], [-8.77, 1.69, 12.64], [-13.76, 4.57, 13.12], [-11.7, 1.01, 13.09], [-9.64, 4.56, 13.09], [-6.7, 0.51, 14.57], [-8.76, 4.06, 14.51], [-10.81, 0.51, 14.5], [-11.72, 3.4, 15.07], [-7.88, 1.2, 15.53], [-8.75, 2.7, 15.48], [-9.62, 1.19, 15.46], [-9.69, 2.22, 16.88], [-8.8, 0.71, 16.96], [-7.94, 2.23, 17.01], [-11.7, -0.01, 17.17], [-10.92, 2.93, 17.68], [-11.69, 4.38, 17.85], [-12.56, 2.9, 17.82], [-0.81, 0.46, 7.49], [-2.92, 4.14, 7.49], [-5.04, 0.46, 7.49], [-5.86, 3.38, 7.9], [-2.06, 1.19, 8.23], [-2.92, 2.68, 8.22], [-3.78, 1.19, 8.23], [-3.79, 2.19, 9.7], [-2.92, 0.69, 9.71], [-2.06, 2.19, 9.71], [-5.85, -0.0, 10.26], [-4.97, 2.87, 10.68], [-5.85, 4.39, 10.68], [-6.73, 2.87, 10.68], [-6.72, 3.88, 12.12], [-5.85, 2.37, 12.12], [-4.97, 3.88, 12.12], [-2.92, 1.69, 12.64], [-7.89, 4.56, 13.09], [-5.83, 1.03, 13.14], [-3.8, 4.53, 13.13], [-0.9, 0.51, 14.59], [-2.93, 4.02, 14.58], [-4.95, 0.5, 14.59], [-5.82, 3.34, 15.24], [-2.05, 1.16, 15.66], [-2.93, 2.67, 15.64], [-3.8, 1.16, 15.66], [-3.84, 2.19, 17.12], [-2.92, 0.64, 17.16], [-2.01, 2.19, 17.12], [-5.95, 0.02, 17.36], [-5.07, 2.91, 18.08], [-5.93, 4.39, 17.96], [-6.81, 2.93, 18.04], [-3.73, 5.53, 7.49], [-5.84, -0.93, 7.49], [-7.96, 5.53, 7.49], [-8.78, -1.69, 7.9], [-4.99, 6.26, 8.23], [-5.85, 7.74, 8.22], [-6.71, 6.26, 8.23], [-6.72, 7.26, 9.7], [-5.85, 5.75, 9.71], [-4.98, 7.25, 9.71], [-8.77, 5.06, 10.26], [-7.89, -2.19, 10.68], [-8.77, -0.67, 10.68], [-9.65, -2.19, 10.68], [-9.65, -1.18, 12.12], [-8.77, -2.7, 12.12], [-7.9, -1.18, 12.12], [-5.85, 6.75, 12.64], [-10.83, -0.51, 13.09], [-8.77, 6.08, 13.09], [-6.71, -0.49, 13.12], [-3.8, 5.55, 14.55], [-5.83, -1.01, 14.55], [-7.89, 5.58, 14.5], [-8.73, -1.67, 15.07], [-4.96, 6.23, 15.51], [-5.82, 7.76, 15.5], [-6.71, 6.25, 15.47], [-6.72, 7.26, 16.91], [-5.87, 5.72, 16.94], [-4.94, 7.25, 16.95], [-8.77, 5.06, 17.17], [-7.91, -2.17, 17.82], [-8.78, -0.69, 17.85], [-9.55, -2.14, 17.67], [-9.58, 5.53, 7.49], [-11.69, -0.93, 7.49], [-13.81, -4.6, 7.49], [-0.01, 3.38, 7.9], [-10.84, 6.26, 8.23], [-11.7, -2.39, 8.22], [-12.55, -3.87, 8.23], [-12.56, -2.87, 9.7], [-11.7, 5.75, 9.71], [-10.83, -2.87, 9.71], [-14.62, 5.06, 10.26], [-13.74, -2.19, 10.68], [-0.0, 4.39, 10.68], [-0.88, 2.87, 10.68], [-0.87, 3.88, 12.12], [-14.62, -2.7, 12.12], [-13.75, -1.18, 12.12], [-11.7, -3.38, 12.64], [-2.05, 4.53, 13.13], [-0.02, 1.03, 13.14], [-12.58, -0.5, 13.09], [-9.66, 5.58, 14.5], [-11.71, -1.01, 14.51], [-13.77, -4.55, 14.57], [-0.02, 3.34, 15.24], [-10.85, 6.26, 15.45], [-11.73, -2.36, 15.48], [-12.59, -3.86, 15.53], [-12.53, -2.84, 17.01], [-11.67, 5.77, 16.96], [-10.78, -2.84, 16.87], [-14.51, 5.08, 17.36], [-13.66, -2.13, 18.03], [-14.54, -0.67, 17.95], [-0.78, 2.91, 18.08], [-12.5, 0.46, 7.49], [-14.62, 4.14, 7.49], [-2.12, 5.53, 7.49], [-2.93, 8.44, 7.9], [-13.76, 1.19, 8.23], [-14.62, 2.68, 8.22], [-0.86, 6.26, 8.23], [-0.87, 7.26, 9.7], [-0.0, 5.75, 9.71], [-13.75, 2.19, 9.71], [-2.92, 5.06, 10.26], [-2.05, 7.94, 10.68], [-2.93, -0.67, 10.68], [-3.8, 7.94, 10.68], [-3.8, -1.18, 12.12], [-2.92, 7.43, 12.12], [-2.05, 8.95, 12.12], [-14.62, 1.69, 12.64], [-4.95, -0.49, 13.13], [-2.93, 6.06, 13.12], [-0.9, 9.64, 13.13], [-12.58, 0.52, 14.5], [-0.02, 9.12, 14.54], [-2.06, 5.55, 14.55], [-2.92, 8.44, 15.29], [-13.77, 1.19, 15.47], [-0.03, 7.76, 15.49], [-0.89, 6.23, 15.51], [-0.91, 7.25, 16.95], [-14.6, 0.65, 16.93], [-13.75, 2.2, 16.9], [-2.91, 5.06, 17.38], [-2.06, 7.84, 18.03], [-2.92, -0.78, 18.21], [-3.79, 7.84, 18.03], [-2.88, 6.79, 30.8], [-13.85, 1.73, 30.55], [-0.91, 4.26, 30.91], [-12.17, -0.8, 30.91], [-13.85, -0.8, 28.18], [-2.88, 4.26, 28.18], [-11.93, 1.73, 28.11], [-1.14, 6.8, 28.12], [-2.88, 6.79, 25.49], [-13.85, 1.73, 25.49], [-1.0, 4.26, 25.49], [-12.07, -0.8, 25.49], [-13.86, -0.89, 23.02], [-2.89, 4.35, 22.92], [-11.93, 1.73, 22.45], [-0.94, 6.8, 22.87], [-2.93, 6.92, 20.5], [-14.48, 1.71, 19.1], [-1.07, 4.28, 20.25], [-12.63, -0.56, 20.17], [-10.19, 1.73, 30.8], [-6.54, 1.73, 30.55], [-8.22, -0.8, 30.91], [-4.86, -0.8, 30.91], [-6.54, -0.8, 28.18], [-10.19, -0.8, 28.18], [-4.62, 1.73, 28.11], [-8.45, 1.73, 28.12], [-10.19, 1.73, 25.49], [-6.54, 1.73, 25.49], [-8.31, -0.8, 25.49], [-4.76, -0.8, 25.49], [-6.53, -0.73, 22.87], [-10.19, -0.79, 22.7], [-4.52, 1.77, 22.74], [-8.48, 1.76, 22.74], [-9.53, 1.69, 19.57], [-6.33, 1.76, 20.31], [-8.0, -1.23, 20.06], [-4.7, -0.84, 20.2], [-2.88, 1.73, 30.8], [-13.85, -3.33, 30.55], [-0.91, 9.33, 30.91], [-12.17, 4.26, 30.91], [-13.85, 4.26, 28.18], [-2.88, -0.8, 28.18], [-11.93, -3.34, 28.11], [-1.14, 1.73, 28.12], [-2.88, 1.73, 25.49], [-13.85, -3.33, 25.49], [-1.0, 9.33, 25.49], [-12.07, 4.26, 25.49], [-13.88, 4.36, 22.88], [-2.89, -0.83, 22.91], [-11.88, -3.31, 22.74], [-1.29, 1.77, 22.72], [-2.91, 1.72, 19.73], [-14.11, -3.3, 20.32], [-1.12, 9.28, 20.23], [-12.44, 3.8, 20.06], [-10.19, -3.33, 30.8], [-6.54, 6.8, 30.55], [-8.22, 4.26, 30.91], [-4.86, 4.26, 30.91], [-6.54, 4.26, 28.18], [-10.19, 4.26, 28.18], [-4.62, 6.79, 28.11], [-8.45, 6.8, 28.12], [-10.19, -3.34, 25.49], [-6.54, 6.79, 25.49], [-8.31, 4.26, 25.49], [-4.76, 4.26, 25.49], [-6.52, 4.23, 23.0], [-10.21, 4.26, 22.69], [-4.79, 6.82, 22.94], [-8.51, 6.8, 22.42], [-10.92, -3.38, 19.57], [-5.99, 6.77, 19.12], [-7.82, 4.48, 20.16], [-4.75, 4.27, 20.23]], "relaxed_positions_A": [[-6.65, 0.46, 7.49], [-8.77, 4.14, 7.49], [-10.89, 0.46, 7.49], [-11.7, 3.38, 7.9], [-7.91, 1.19, 8.23], [-8.77, 2.68, 8.22], [-9.63, 1.19, 8.23], [-9.64, 2.19, 9.7], [-8.77, 0.69, 9.71], [-7.91, 2.19, 9.71], [-11.69, -0.0, 10.26], [-10.82, 2.87, 10.68], [-11.7, 4.39, 10.68], [-12.58, 2.87, 10.68], [-12.57, 3.88, 12.12], [-11.7, 2.37, 12.12], [-10.82, 3.88, 12.12], [-8.77, 1.69, 12.64], [-13.75, 4.57, 13.11], [-11.7, 1.01, 13.07], [-9.64, 4.56, 13.07], [-6.71, 0.51, 14.55], [-8.76, 4.06, 14.5], [-10.81, 0.51, 14.49], [-11.7, 3.42, 15.09], [-7.88, 1.2, 15.5], [-8.76, 2.71, 15.46], [-9.63, 1.19, 15.43], [-9.68, 2.22, 16.86], [-8.81, 0.69, 16.92], [-7.92, 2.23, 16.96], [-11.72, -0.01, 17.15], [-10.89, 2.94, 17.68], [-11.69, 4.37, 17.83], [-12.54, 2.87, 17.84], [-0.81, 0.46, 7.49], [-2.92, 4.14, 7.49], [-5.04, 0.46, 7.49], [-5.86, 3.38, 7.9], [-2.06, 1.19, 8.23], [-2.92, 2.68, 8.22], [-3.78, 1.19, 8.23], [-3.79, 2.19, 9.7], [-2.92, 0.69, 9.71], [-2.06, 2.19, 9.71], [-5.85, -0.0, 10.26], [-4.97, 2.87, 10.68], [-5.85, 4.39, 10.68], [-6.73, 2.87, 10.68], [-6.72, 3.88, 12.12], [-5.85, 2.37, 12.12], [-4.97, 3.88, 12.12], [-2.92, 1.69, 12.64], [-7.89, 4.56, 13.08], [-5.83, 1.03, 13.12], [-3.8, 4.54, 13.11], [-0.9, 0.51, 14.58], [-2.92, 4.02, 14.56], [-4.95, 0.51, 14.57], [-5.83, 3.35, 15.24], [-2.04, 1.16, 15.62], [-2.92, 2.69, 15.61], [-3.8, 1.16, 15.62], [-3.85, 2.2, 17.07], [-2.93, 0.64, 17.11], [-2.0, 2.2, 17.07], [-6.01, 0.01, 17.36], [-5.07, 2.89, 18.06], [-5.93, 4.4, 17.95], [-6.8, 2.92, 17.99], [-3.73, 5.53, 7.49], [-5.84, -0.93, 7.49], [-7.96, 5.53, 7.49], [-8.78, -1.69, 7.9], [-4.99, 6.26, 8.23], [-5.85, 7.74, 8.22], [-6.71, 6.26, 8.23], [-6.72, 7.26, 9.7], [-5.85, 5.75, 9.71], [-4.98, 7.25, 9.71], [-8.77, 5.06, 10.26], [-7.89, -2.19, 10.68], [-8.77, -0.67, 10.68], [-9.65, -2.19, 10.68], [-9.65, -1.18, 12.12], [-8.77, -2.7, 12.12], [-7.9, -1.18, 12.12], [-5.85, 6.75, 12.64], [-10.82, -0.5, 13.07], [-8.77, 6.08, 13.07], [-6.72, -0.5, 13.1], [-3.8, 5.55, 14.54], [-5.83, -1.01, 14.53], [-7.89, 5.58, 14.49], [-8.76, -1.64, 15.09], [-4.96, 6.23, 15.5], [-5.83, 7.76, 15.48], [-6.71, 6.25, 15.45], [-6.74, 7.25, 16.89], [-5.87, 5.71, 16.91], [-4.95, 7.26, 16.93], [-8.75, 5.05, 17.15], [-7.93, -2.19, 17.84], [-8.78, -0.69, 17.83], [-9.57, -2.12, 17.67], [-9.58, 5.53, 7.49], [-11.69, -0.93, 7.49], [-13.81, -4.6, 7.49], [-0.01, 3.38, 7.9], [-10.84, 6.26, 8.23], [-11.7, -2.39, 8.22], [-12.55, -3.87, 8.23], [-12.56, -2.87, 9.7], [-11.7, 5.75, 9.71], [-10.83, -2.87, 9.71], [-14.62, 5.06, 10.26], [-13.74, -2.19, 10.68], [-0.0, 4.39, 10.68], [-0.88, 2.87, 10.68], [-0.87, 3.88, 12.12], [-14.62, -2.7, 12.12], [-13.75, -1.18, 12.12], [-11.7, -3.38, 12.64], [-2.05, 4.54, 13.11], [-0.02, 1.03, 13.12], [-12.58, -0.5, 13.07], [-9.65, 5.58, 14.49], [-11.7, -1.01, 14.5], [-13.76, -4.55, 14.54], [-0.02, 3.35, 15.24], [-10.84, 6.25, 15.43], [-11.71, -2.36, 15.46], [-12.58, -3.87, 15.49], [-12.55, -2.84, 16.96], [-11.66, 5.75, 16.92], [-10.79, -2.85, 16.86], [-14.45, 5.07, 17.36], [-13.67, -2.15, 17.99], [-14.53, -0.67, 17.95], [-0.78, 2.89, 18.07], [-12.5, 0.46, 7.49], [-14.62, 4.14, 7.49], [-2.12, 5.53, 7.49], [-2.93, 8.44, 7.9], [-13.76, 1.19, 8.23], [-14.62, 2.68, 8.22], [-0.86, 6.26, 8.23], [-0.87, 7.26, 9.7], [-0.0, 5.75, 9.71], [-13.75, 2.19, 9.71], [-2.92, 5.06, 10.26], [-2.05, 7.94, 10.68], [-2.93, -0.67, 10.68], [-3.8, 7.94, 10.68], [-3.8, -1.18, 12.12], [-2.92, 7.43, 12.12], [-2.05, 8.95, 12.12], [-14.62, 1.69, 12.64], [-4.95, -0.5, 13.11], [-2.92, 6.07, 13.1], [-0.9, 9.63, 13.11], [-12.58, 0.51, 14.49], [-0.02, 9.12, 14.53], [-2.05, 5.56, 14.54], [-2.92, 8.46, 15.31], [-13.76, 1.18, 15.45], [-0.02, 7.76, 15.48], [-0.89, 6.24, 15.5], [-0.89, 7.26, 16.94], [-14.6, 0.65, 16.92], [-13.73, 2.19, 16.89], [-2.92, 5.05, 17.34], [-2.05, 7.86, 18.0], [-2.93, -0.76, 18.16], [-3.8, 7.86, 18.0], [-2.92, 6.72, 30.81], [-13.89, 1.66, 30.56], [-0.95, 4.19, 30.92], [-12.21, -0.87, 30.92], [-13.89, -0.87, 28.19], [-2.92, 4.19, 28.19], [-11.97, 1.66, 28.13], [-1.18, 6.72, 28.13], [-2.92, 6.72, 25.5], [-13.89, 1.66, 25.5], [-1.04, 4.19, 25.5], [-12.11, -0.87, 25.5], [-13.91, -0.98, 22.99], [-2.92, 4.28, 22.91], [-11.99, 1.65, 22.49], [-0.97, 6.73, 22.88], [-2.93, 6.86, 20.47], [-14.39, 1.69, 19.23], [-1.07, 4.25, 20.21], [-12.64, -0.64, 20.16], [-10.23, 1.66, 30.81], [-6.58, 1.66, 30.56], [-8.26, -0.87, 30.92], [-4.9, -0.87, 30.92], [-6.58, -0.87, 28.19], [-10.23, -0.88, 28.19], [-4.66, 1.66, 28.13], [-8.49, 1.66, 28.13], [-10.23, 1.66, 25.5], [-6.58, 1.66, 25.5], [-8.35, -0.87, 25.5], [-4.8, -0.87, 25.5], [-6.55, -0.78, 22.83], [-10.22, -0.87, 22.73], [-4.55, 1.67, 22.75], [-8.52, 1.68, 22.77], [-9.61, 1.66, 19.61], [-6.34, 1.73, 20.3], [-8.07, -1.24, 20.05], [-4.67, -0.85, 20.2], [-2.92, 1.66, 30.81], [-13.89, -3.41, 30.56], [-0.95, 9.26, 30.92], [-12.21, 4.19, 30.92], [-13.89, 4.19, 28.19], [-2.92, -0.88, 28.19], [-11.97, -3.41, 28.13], [-1.18, 1.66, 28.13], [-2.92, 1.66, 25.5], [-13.89, -3.41, 25.5], [-1.04, 9.26, 25.5], [-12.11, 4.19, 25.5], [-13.92, 4.28, 22.83], [-2.92, -0.92, 22.93], [-11.95, -3.39, 22.76], [-1.29, 1.68, 22.76], [-2.92, 1.74, 19.72], [-14.12, -3.33, 20.3], [-1.17, 9.27, 20.2], [-12.39, 3.83, 20.05], [-10.23, -3.41, 30.81], [-6.58, 6.72, 30.56], [-8.26, 4.19, 30.92], [-4.9, 4.19, 30.92], [-6.58, 4.19, 28.19], [-10.23, 4.19, 28.19], [-4.66, 6.72, 28.13], [-8.49, 6.72, 28.13], [-10.23, -3.41, 25.5], [-6.58, 6.72, 25.5], [-8.35, 4.19, 25.5], [-4.8, 4.19, 25.5], [-6.55, 4.09, 22.99], [-10.25, 4.19, 22.73], [-4.87, 6.72, 22.88], [-8.47, 6.72, 22.49], [-10.85, -3.4, 19.6], [-6.07, 6.76, 19.21], [-7.82, 4.42, 20.16], [-4.77, 4.25, 20.21]], "largest_force_eV_per_A": 0.051}, "run_times": ["structure search with the learned potential PET-MAD and D3 (255 atoms): 646 s on 16 vCPUs (AMD EPYC).", "r²SCAN+rVV10 relaxation of a slab in our DFT code, 3 runs (80 to 255 atoms): 203 to 1,143 s each on 16 vCPUs (Intel Xeon).", "r²SCAN+rVV10 single point of a slab in our DFT code, 3 runs (80 to 255 atoms): 95 to 683 s each on 16 vCPUs (Intel Xeon)."]}